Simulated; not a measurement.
{"formula": "Sr2Au6GeSi", "space_group": "Pmmn", "property": "plasma frequency and Fermi velocity", "method": {"name": "r²SCAN", "program": "The DFT code and BoltzTraP2 26.3.1", "known_error": "In our tests on 28 metals, its plasma frequencies missed the measured ones by 13% in the median and were mostly too high, most of all in the magnets Fe and FeSn, at 1.7 and 2.6 times the measured."}, "notes": ["BoltzTraP2 interpolated the bands from 1430 irreducible k-points. The sums over the Fermi surface are at 300 K, without spin–orbit coupling. The plasma frequency is Drude's, unscreened. All electrons are taken to have one mean free path λ, which isn't calculated. Correlations that make electrons heavier are left out."], "values": {"plasma_frequency_eV": 4.56, "rms_fermi_velocity_1e5_m_per_s": 6.93, "resistivity_times_mean_free_path_1e-16_ohm_m2": 17.5, "lowest_plasma_frequency_eV": 3.87, "highest_plasma_frequency_eV": 5.32, "resistivity_times_mean_free_path_along_best_axis_1e-16_ohm_m2": 13.8, "resistivity_times_mean_free_path_along_worst_axis_1e-16_ohm_m2": 22.6}, "structure": {"origin_choice": 2, "cell": {"a": 6.942, "b": 9.17, "c": 7.06}, "sites": [["Sr", "4e", 0.25, 0.5102, 0.2379], ["Au", "4e", 0.25, 0.5002, 0.7358], ["Au", "4f", 0.0511, 0.25, 0.5575], ["Au", "4f", 0.5471, 0.25, 0.092], ["Ge", "2a", 0.25, 0.25, 0.8975], ["Si", "2b", 0.25, 0.75, 0.6002]], "relaxed_in": "r²SCAN", "starting_structure": "a calculated one from the Alexandria database"}, "ground_state": {"method": "r²SCAN", "program": "dft", "energy_above_hull_meV_per_atom": 33, "magnetic_order": "none"}, "notes_on_the_results": {"notes": ["The plasma frequency is 5.32 eV along a, 4.37 along c and 3.87 along b, with a root mean square of 4.56. On their own k-mesh, these sums have 0.37 states per eV and atom at the Fermi level.", "The resistivity times λ is 13.8 × 10⁻¹⁶ Ω m² along a, 18.2 along c and 22.6 along b, with a harmonic mean of 17.5."]}, "run_times": {"this_property": ["r²SCAN single point with band energies, 10 runs (20 atoms, 96 k-points): from 21 s (bands at 45 k-points) to 1.8 min (bands at 715 k-points) on 16 vCPUs (Intel Xeon), summing to 10 min.", "BoltzTraP2, band interpolation and Boltzmann transport, 5 runs (20 atoms, 7 bands): from 4 s (45 irreducible k-points) to 12 s (1,430 irreducible k-points) on 4 vCPUs (AMD EPYC), summing to 29 s.", "Together these used 2.8 vCPU-hours."]}}